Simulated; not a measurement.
{"material": "amorphous Al₀.₈B₀.₂O₁.₅ on 4H-SiC", "family": "amorphous insulators on GaN and silicon carbide", "design": {"channel": "4H-SiC", "host": "Al", "guest": "B", "share": 0.2, "nitrogen": 0}, "what": "one cell of amorphous Al₀.₈B₀.₂O₁.₅", "formula": "Al40B10O75", "method": "Quenched from the melt with the learned potential PET-MAD, which also gave the vibrations, and relaxed with its cell in r²SCAN (our DFT code). The gap with vibrations is from one snapshot, so its difference from the gap at rest is noisy. A gap is at Γ. It passes over one filled level for every 20 anions, and up to as many empty ones that are spread over fewer than ten atoms. Our DFT code is version 0.2.0, and VASP is version 6.6.1, in our patched build r10. PET-MAD gives forces in two ways, as the gradient of its energy and by a quicker direct prediction, which needn't agree with it. This cell was quenched with the gradient, and the glasses in the method's own check against measurements with the direct forces. The optical permittivity is from r²SCAN in VASP.", "check_against_measurements": {"summary": "Barriers for holes were compared with 18 photoemission values from three groups, mostly of simple oxides on GaN. A change of insulator within one group's values was 0.63 eV off, against 1.03 eV for predicting no change, but among the metal oxides alone it was hardly better than predicting no change. Barriers for electrons failed the same check (1.6 eV off, no better than no change), and oxynitrides, the interface's own dipole and the other properties are unchecked.", "properties": {"barrier for holes": {"bar": "missed, with an error in a change of 0.63 eV, where 0.5 was allowed and predicting no change gives 1.03", "least_change_taken_as_resolved": "0.65 eV"}}, "failed": {"barrier for electrons": "an error in a change of 1.63 eV, against a bar of 0.50 and 1.60 for predicting no change"}}, "known_limit": "Against 12 measured cases on GaN and SiC, ten of this method's conduction edges were within about 0.8 eV, as often high as low. MgO's was about 3 eV too low, and that of an oxide of Al and Ti 1.5 eV too high. So a change in the barrier for electrons between insulators was no better than predicting none.", "caveats": ["By our own rule, a cell is partly crystallised if its cations' strongest Bragg peak is over half a perfect crystal's. Glassy ones have 0.15 to 0.4 of it, and some lie between.", "The hybrid's gaps of these glasses can miss those of real films by about 2 eV either way. Silica's is 9.9 eV against a measured 8.9 (Afanas'ev and Stesmans, 2000), and MgO's barriers on GaN are 2.3 eV for holes and 0.1 for electrons, against a measured 1.2 and 2.8 (Supardan and colleagues, 2019)."], "quench_ps": 13.8, "partly_crystallised": false, "density_g_cm3": 2.652, "optical_permittivity_zz": 2.513, "gap_ev": {"r2scan": 4.617, "hse06": 5.707, "dielectric_dependent_pbe0": 7.938, "dielectric_dependent_pbe0_with_vibrations": 7.348}, "cations": {"Al": {"anions_around": 4.45, "median_bond_angstrom": 1.811}, "B": {"anions_around": 3.1, "median_bond_angstrom": 1.384}}, "largest_force_left_ev_angstrom": 0.045, "structure_from_learned_potential": {"lattice_angstrom": [[11.436, 0.0, 0.0], [0.0, 11.436, 0.0], [0.0, 0.0, 11.436]], "sites_fractional": [["O", 0.2296, 0.5676, 0.5551], ["O", 0.8475, 0.7211, 0.0523], ["O", 0.157, 0.208, 0.3349], ["O", 0.6434, 0.9457, 0.1561], ["Al", 0.4357, 0.2645, 0.4405], ["O", 0.0994, 0.3665, 0.5291], ["Al", 0.0892, 0.6331, 0.7686], ["O", 0.2244, 0.9556, 0.7047], ["Al", 0.4275, 0.2809, 0.7181], ["O", 0.1235, 0.769, 0.4592], ["O", 0.5564, 0.7646, 0.2861], ["O", 0.8882, 0.5486, 0.2865], ["Al", 0.2956, 0.6095, 0.9365], ["O", 0.8885, 0.1265, 0.734], ["Al", 0.4134, 0.8186, 0.2611], ["O", 0.3796, 0.1099, 0.232], ["Al", 0.9491, 0.8047, 0.9648], ["Al", 0.524, 0.4911, 0.0541], ["Al", 0.2884, 0.819, 0.7536], ["Al", 0.1483, 0.2805, 0.206], ["B", 0.361, 0.2523, 0.9415], ["B", 0.7394, 0.3777, 0.9792], ["Al", 0.6509, 0.298, 0.2204], ["Al", 0.4181, 0.2703, 0.19], ["O", 0.0741, 0.0818, 0.8515], ["Al", 0.0815, 0.2238, 0.4625], ["B", 0.1213, 0.6793, 0.0958], ["O", 0.8977, 0.1822, 0.2256], ["Al", 0.0431, 0.0739, 0.6985], ["O", 0.8661, 0.4661, 0.5078], ["O", 0.9315, 0.2264, 0.4281], ["Al", 0.5483, 0.903, 0.0304], ["O", 0.6301, 0.6038, 0.1012], ["O", 0.1321, 0.1457, 0.5938], ["B", 0.7082, 0.0176, 0.4411], ["O", 0.285, 0.3619, 0.1874], ["Al", 0.8522, 0.6218, 0.7453], ["Al", 0.2137, 0.8709, 0.3708], ["O", 0.5342, 0.3604, 0.1341], ["O", 0.2415, 0.2672, 0.9063], ["O", 0.2931, 0.3638, 0.6921], ["O", 0.5213, 0.2665, 0.3169], ["Al", 0.7023, 0.8203, 0.5955], ["Al", 0.1866, 0.3792, 0.8052], ["O", 0.4061, 0.5152, 0.9651], ["O", 0.0288, 0.3816, 0.183], ["O", 0.0446, 0.3323, 0.7737], ["O", 0.6832, 0.3766, 0.5433], ["O", 0.8573, 0.3341, 0.6598], ["O", 0.3067, 0.7484, 0.8855], ["O", 0.6243, 0.8034, 0.957], ["Al", 0.3732, 0.0393, 0.0775], ["B", 0.8717, 0.236, 0.3273], ["O", 0.5665, 0.3979, 0.7216], ["O", 0.4474, 0.2712, 0.8701], ["O", 0.3681, 0.7684, 0.6317], ["O", 0.3746, 0.94, 0.3483], ["O", 0.8288, 0.7426, 0.6497], ["O", 0.6331, 0.4306, 0.954], ["B", 0.3738, 0.0589, 0.3428], ["O", 0.7535, 0.9395, 0.676], ["Al", 0.8783, 0.6818, 0.2005], ["Al", 0.9001, 0.2736, 0.8048], ["B", 0.4749, 0.8089, 0.6604], ["O", 0.5733, 0.7561, 0.6218], ["Al", 0.7403, 0.0906, 0.6717], ["O", 0.3719, 0.1202, 0.4476], ["O", 0.7748, 0.3188, 0.3207], ["Al", 0.6783, 0.472, 0.8073], ["O", 0.001, 0.9343, 0.6418], ["O", 0.1831, 0.5325, 0.8486], ["O", 0.6209, 0.125, 0.756], ["O", 0.4734, 0.9039, 0.7381], ["O", 0.9646, 0.7011, 0.8429], ["O", 0.0336, 0.647, 0.1705], ["O", 0.901, 0.1929, 0.9543], ["B", 0.7859, 0.4231, 0.5986], ["O", 0.8048, 0.7777, 0.2821], ["Al", 0.2147, 0.6475, 0.4316], ["Al", 0.1228, 0.9249, 0.0967], ["Al", 0.1586, 0.1447, 0.9628], ["Al", 0.706, 0.6852, 0.9905], ["O", 0.3324, 0.3699, 0.439], ["O", 0.798, 0.3732, 0.8723], ["O", 0.7194, 0.1019, 0.5174], ["Al", 0.1326, 0.8604, 0.5918], ["Al", 0.929, 0.2604, 0.0986], ["O", 0.8855, 0.9107, 0.8648], ["Al", 0.2469, 0.4205, 0.5492], ["O", 0.6516, 0.1556, 0.1579], ["O", 0.6539, 0.5249, 0.3364], ["Al", 0.2761, 0.0608, 0.5965], ["O", 0.088, 0.2066, 0.0815], ["O", 0.4768, 0.0184, 0.9523], ["O", 0.1745, 0.5406, 0.3153], ["Al", 0.4946, 0.046, 0.7909], ["Al", 0.7854, 0.4674, 0.376], ["O", 0.7402, 0.6097, 0.8611], ["Al", 0.6836, 0.8588, 0.296], ["O", 0.7557, 0.5148, 0.6787], ["O", 0.4344, 0.5645, 0.2032], ["B", 0.5899, 0.3585, 0.6105], ["O", 0.1568, 0.9032, 0.2369], ["O", 0.9829, 0.9559, 0.0428], ["B", 0.67, 0.0536, 0.205], ["O", 0.6892, 0.8963, 0.457], ["Al", 0.574, 0.613, 0.2486], ["O", 0.1008, 0.7763, 0.0284], ["O", 0.9869, 0.5488, 0.6922], ["O", 0.1497, 0.7532, 0.704], ["Al", 0.2906, 0.5178, 0.2088], ["O", 0.7145, 0.0294, 0.3179], ["O", 0.419, 0.8891, 0.1222], ["Al", 0.9367, 0.0459, 0.923], ["Al", 0.9838, 0.4154, 0.6156], ["O", 0.5029, 0.2825, 0.5768], ["O", 0.2076, 0.9615, 0.4938], ["O", 0.3825, 0.1274, 0.7003], ["Al", 0.8841, 0.8709, 0.7176], ["O", 0.7825, 0.3462, 0.0846], ["O", 0.2268, 0.0199, 0.0273], ["O", 0.2201, 0.6107, 0.0866], ["O", 0.3713, 0.2008, 0.0497], ["O", 0.3049, 0.7357, 0.3337], ["Al", 0.0339, 0.513, 0.2558]]}, "structure_after_r2scan": {"lattice_angstrom": [[11.503, -0.037, -0.354], [-0.037, 11.309, 0.168], [-0.354, 0.168, 11.506]], "sites_fractional": [["O", 0.2181, 0.5647, 0.5607], ["O", 0.8487, 0.7242, 0.0454], ["O", 0.1649, 0.2099, 0.3525], ["O", 0.6382, 0.9654, 0.1647], ["Al", 0.4226, 0.2654, 0.4453], ["O", 0.0891, 0.3654, 0.5259], ["Al", 0.0861, 0.6305, 0.7681], ["O", 0.2296, 0.9557, 0.7055], ["Al", 0.4254, 0.2762, 0.7216], ["O", 0.1157, 0.7624, 0.4434], ["O", 0.5742, 0.7605, 0.2843], ["O", 0.896, 0.5554, 0.2817], ["Al", 0.2927, 0.6049, 0.9402], ["O", 0.8484, 0.1278, 0.7731], ["Al", 0.4197, 0.7971, 0.2662], ["O", 0.3804, 0.108, 0.2359], ["Al", 0.952, 0.8012, 0.9549], ["Al", 0.5394, 0.4778, 0.0298], ["Al", 0.288, 0.8133, 0.7518], ["Al", 0.1625, 0.2839, 0.2235], ["B", 0.3523, 0.2511, 0.9448], ["B", 0.7636, 0.3767, 0.9722], ["Al", 0.6357, 0.3237, 0.2552], ["Al", 0.4212, 0.2704, 0.1892], ["O", 0.0742, 0.0789, 0.8395], ["Al", 0.08, 0.2187, 0.4674], ["B", 0.1236, 0.6826, 0.0927], ["O", 0.9004, 0.1795, 0.2217], ["Al", 0.1031, 0.0418, 0.7014], ["O", 0.8555, 0.4701, 0.5047], ["O", 0.9325, 0.2047, 0.4277], ["Al", 0.5428, 0.907, 0.0422], ["O", 0.625, 0.6022, 0.0867], ["O", 0.1486, 0.1403, 0.5913], ["B", 0.7026, 0.0237, 0.4479], ["O", 0.294, 0.3673, 0.1961], ["Al", 0.8528, 0.6225, 0.7425], ["Al", 0.2202, 0.8671, 0.3663], ["O", 0.5295, 0.3756, 0.1421], ["O", 0.2314, 0.267, 0.9116], ["O", 0.2898, 0.3601, 0.6939], ["O", 0.5082, 0.2785, 0.3291], ["Al", 0.6933, 0.8201, 0.5954], ["Al", 0.1879, 0.3772, 0.8015], ["O", 0.4075, 0.5132, 0.9662], ["O", 0.0396, 0.3821, 0.1912], ["O", 0.0456, 0.3354, 0.7593], ["O", 0.6709, 0.3775, 0.5441], ["O", 0.8539, 0.331, 0.6529], ["O", 0.3006, 0.7448, 0.8863], ["O", 0.6253, 0.8179, 0.9685], ["Al", 0.3632, 0.0366, 0.0805], ["B", 0.8755, 0.2258, 0.3232], ["O", 0.5666, 0.3955, 0.7233], ["O", 0.4347, 0.2734, 0.8737], ["O", 0.3585, 0.7583, 0.6315], ["O", 0.3848, 0.9308, 0.35], ["O", 0.8268, 0.7458, 0.6427], ["O", 0.6493, 0.4193, 0.9494], ["B", 0.3802, 0.0505, 0.3439], ["O", 0.7459, 0.939, 0.676], ["Al", 0.8871, 0.6948, 0.1958], ["Al", 0.9058, 0.2753, 0.7995], ["B", 0.4645, 0.803, 0.6622], ["O", 0.5634, 0.7616, 0.6215], ["Al", 0.7183, 0.0896, 0.685], ["O", 0.3755, 0.1115, 0.4492], ["O", 0.7843, 0.3157, 0.3201], ["Al", 0.6833, 0.4714, 0.802], ["O", 0.006, 0.9376, 0.6272], ["O", 0.1833, 0.528, 0.8475], ["O", 0.6016, 0.1157, 0.7644], ["O", 0.4582, 0.8914, 0.7459], ["O", 0.9677, 0.6848, 0.8482], ["O", 0.0388, 0.6529, 0.1676], ["O", 0.9551, 0.2048, 0.9523], ["B", 0.7791, 0.4232, 0.5941], ["O", 0.8151, 0.7897, 0.2739], ["Al", 0.2143, 0.6436, 0.4342], ["Al", 0.1155, 0.9325, 0.0936], ["Al", 0.1302, 0.1552, 0.9682], ["Al", 0.7037, 0.6919, 0.9824], ["O", 0.3252, 0.3752, 0.4481], ["O", 0.8083, 0.3747, 0.8625], ["O", 0.699, 0.1041, 0.5275], ["Al", 0.1221, 0.8458, 0.5722], ["Al", 0.9509, 0.263, 0.1046], ["O", 0.9016, 0.9024, 0.8442], ["Al", 0.2377, 0.4173, 0.5519], ["O", 0.6347, 0.1805, 0.1811], ["O", 0.6573, 0.4946, 0.3052], ["Al", 0.2871, 0.0571, 0.5831], ["O", 0.1059, 0.2033, 0.107], ["O", 0.4617, 0.0155, 0.9563], ["O", 0.1809, 0.5411, 0.3157], ["Al", 0.4797, 0.0356, 0.799], ["Al", 0.7992, 0.4665, 0.3623], ["O", 0.733, 0.6165, 0.8534], ["Al", 0.6932, 0.8668, 0.2959], ["O", 0.7551, 0.5151, 0.6749], ["O", 0.4246, 0.6043, 0.2212], ["B", 0.5836, 0.357, 0.613], ["O", 0.157, 0.9047, 0.2332], ["O", 0.9767, 0.9624, 0.0288], ["B", 0.6624, 0.0737, 0.2178], ["O", 0.6904, 0.8975, 0.4565], ["Al", 0.5769, 0.61, 0.2329], ["O", 0.1023, 0.7824, 0.0251], ["O", 0.9825, 0.552, 0.6844], ["O", 0.1432, 0.7524, 0.6979], ["Al", 0.2953, 0.5242, 0.2151], ["O", 0.7188, 0.0424, 0.3281], ["O", 0.4176, 0.8844, 0.1298], ["Al", 0.9308, 0.0496, 0.8963], ["Al", 0.9807, 0.4145, 0.6147], ["O", 0.4957, 0.279, 0.5824], ["O", 0.2141, 0.9479, 0.4936], ["O", 0.3784, 0.1229, 0.7], ["Al", 0.886, 0.8802, 0.6974], ["O", 0.8212, 0.3542, 0.0723], ["O", 0.2166, 0.026, 0.0249], ["O", 0.2181, 0.6088, 0.0849], ["O", 0.374, 0.2017, 0.054], ["O", 0.3072, 0.7346, 0.3501], ["Al", 0.0397, 0.5168, 0.2533]]}, "run_times": ["r²SCAN and HSE06 on the channel's crystal in our DFT code (8 atoms): 8 s on 16 vCPUs (Intel Xeon).", "melt and quench of the insulator on the channel with PET-MAD, 10 runs (295 atoms): 812 to 2,198 s each on 16 vCPUs (AMD EPYC, Intel Xeon).", "r²SCAN relaxation of the stack in our DFT code, 10 runs (391 atoms): 185 to 352 s each on 16 vCPUs (AMD EPYC, Intel Xeon).", "melt, quench and vibrations of the glass with PET-MAD, on its energy's gradient, 6 runs (125 atoms): 3,114 to 3,451 s each on 4 vCPUs (Intel Xeon).", "r²SCAN relaxation of the glass in our DFT code, 6 runs (125 atoms): 137 to 640 s each on 16 vCPUs (AMD EPYC, Intel Xeon).", "levels of the glass in our DFT code, once with HSE06 and twice with dielectric-dependent PBE0, 6 runs (125 atoms): 153 to 411 s each on 16 vCPUs (AMD EPYC, Intel Xeon)."]}